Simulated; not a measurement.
{"formula": "RuAl0.233Ga0.767", "space_group": "Pm-3m", "property": "random alloy", "of": {"alloy": "RuAl1-xGax", "x": 0.767}, "method": {"name": "r²SCAN on a special quasirandom cell of 60 atoms, at 0 K and without the entropy of mixing", "program": "The DFT code, and icet 4.0 for the arrangement", "known_error": "We have no test on such alloys, and in our tests on eight alloys of two metals, the mixing energy missed the measured or fitted one by 17 meV per atom on average, and by 48 in Cu–Au."}, "notes": ["Neither end member was found to have moments, and the cell was calculated without spin.", "The distances are means over each shared site's 8 nearest atoms.", "The formation energy is relative to hcp Ru, fcc Al and α-Ga.", "Our list of phases has no other structure of this formula, so none was compared."], "structure": {"cell": {"a": 2.994}, "sites": [["Ru", "1a", 0, 0, 0], [{"Al": 0.233, "Ga": 0.767}, "1b", 0.5, 0.5, 0.5]], "relaxed_in": "r²SCAN", "starting_structure": "one between the relaxed RuAl and RuGa, both begun in the structure of RuAl, which is a measured one from the Crystallography Open Database"}, "values": {"mixing_energy_meV_per_atom": -4.3, "interaction_parameter_eV_per_shared_site": -0.048, "formation_energy_eV_per_atom": -0.419, "density_g_per_cm3": 9.95, "volume_Å3_per_atom": 13.42, "volume_above_vegards_law_percent": 0.0, "mean_nearest_neighbour_distances_Å": {"Ru–Al": 2.6, "Ru–Ga": 2.59}}, "ground_state": {"method": "r²SCAN", "program": "dft", "energy_above_hull_meV_per_atom": 1}, "notes_on_the_results": {"notes": ["Among measured and predicted phases the hull is of Ru3Ga2Al (Cmmm), RuGa2 (Fddd) and Ru, and lies 5 meV per atom below the end members in this structure, from which the mixing energy is taken.", "The mixing energy takes the end members on the cell's own k-points, and would be −4.6 meV per atom with them on their usual meshes. In our tests on small cells of metals, the k-points left errors of up to 4 meV per atom in the mixing energy.", "The structure is the supercell's average, in RuAl's symmetry, and the atoms lie up to 0.04 Å from its sites. A learned potential took the relaxation's first steps, and DFT finished it."]}, "run_times": {"this_property": ["r²SCAN single point, 18 runs: from 1 s (2 atoms, 2,048 k-points, light settings) to 34 s (2 atoms, 4,200 k-points) on 4 vCPUs, summing to 2.5 min.", "r²SCAN single point (60 atoms, 140 k-points): 15 min on 16 vCPUs (AMD EPYC).", "r²SCAN relaxation, 6 runs (2 atoms): from 3 s (3,456 k-points, 3 steps) to 62 s (8,788 k-points, spin-polarised, 4 steps) on 4 vCPUs, summing to 1.9 min.", "r²SCAN relaxation (60 atoms, 60 k-points, 4 steps): 15 min on 16 vCPUs (AMD EPYC).", "r²SCAN single point with band energies, 2 runs (2 atoms, bands at 288 k-points): 2 s (1,458 k-points) and 5 s (13×13×13 k-mesh) on 4 vCPUs.", "The learned potential PET-MAD, first guess at the structure, which DFT may not use (2 atoms): 8 s on 4 vCPUs (AMD EPYC).", "The learned potential PET-MAD, relaxations of the shaken end members, with the choice of their supercell (60 atoms): 23 s on 4 vCPUs (Intel Xeon).", "icet and the learned potential PET-MAD, search for a special quasirandom structure, and its relaxation to start DFT from (60 atoms): 17 s on 4 vCPUs (Intel Xeon).", "Together these used 8.3 vCPU-hours.", "Its runs, timed or not, include those on its pure end members."]}}